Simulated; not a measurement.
{"formula": "C10H20CuN2O4", "space_group": "P1", "property": "electric field gradients and quadrupole couplings", "method": {"name": "r²SCAN+rVV10", "program": "dft", "known_error": "In our tests on 74 crystals, none a known magnet or with a U, 83 quadrupole couplings lay typically 10% from the measured ones, but small ones can be far off, and in four salts with nearly degenerate d orbitals Fe's Mössbauer splittings were mostly 1.6 to 3 times too large."}, "notes": ["The gradients are for atoms at rest. Vzz is the tensor's principal value of largest size. A coupling is the size of eQVzz/h, for the isotope's tabulated quadrupole moment Q (Stone, IAEA, INDC(NDS)-0833, 2021). A site's number counts its element's sites in the structure's order.", "The gradients are those of the magnetic state, whose order, uneven filling of the orbitals or slight distortion can give a site a gradient or an asymmetry that the structure's symmetry forbids. Where it makes a site's atoms differ, the largest is given. An NQR line leaves out the hyperfine field of that order, which would split it.", "Our tests had no ²H, and no ¹⁴N in a molecule. Where water or a CH₃, NH₃ or NH₄ group turns, a measured coupling is an average, and can be far smaller.", "The remaining notes are on the crystal's structure and ground state.", "r²SCAN binds monovalent Cu in oxides too weakly against divalent Cu and the metal, by about 0.1 eV for each Cu atom in our test against measurement. So it makes Cu₂O unstable against CuO and Cu, though the real one is stable.", "Without a U, the gap in r²SCAN+rVV10 of a compound with moments on an open d shell can be several times too narrow.", "r²SCAN+rVV10 can choose the wrong magnetic order, or give one to a crystal that really has none."], "caution": "Some of these results are doubtful; see the notes after them.", "structure": {"cell": {"a": 4.801, "b": 5.146, "c": 11.941, "alpha": 80.03, "beta": 90.92, "gamma": 80.34}, "sites": [["N", "1a", -0.0048, 0.0004, -0.0007], ["N", "1a", 0.2357, 0.6142, 0.7972], ["H", "1a", 0.1073, 0.2383, 0.1771], ["H", "1a", 0.0728, 0.7657, 0.766], ["H", "1a", 0.1259, 0.8647, 0.5288], ["H", "1a", 0.1501, 0.8457, 0.0353], ["H", "1a", 0.2097, 0.8305, 0.3303], ["H", "1a", 0.2202, 0.0378, 0.6342], ["H", "1a", 0.2148, 0.4193, 0.6604], ["H", "1a", 0.273, 0.7435, 0.1957], ["H", "1a", 0.3753, 0.6989, 0.839], ["H", "1a", 0.4002, 0.0555, 0.5059], ["H", "1a", 0.4638, 0.486, 0.4749], ["H", "1a", 0.5886, 0.0776, 0.2996], ["H", "1a", 0.634, 0.4097, 0.25], ["H", "1a", 0.6936, 0.7373, 0.6641], ["H", "1a", 0.6368, 0.9708, 0.0994], ["H", "1a", 0.7365, 0.6772, 0.4622], ["H", "1a", 0.7902, 0.358, 0.5518], ["H", "1a", 0.862, 0.2069, 0.3606], ["H", "1a", 0.881, 0.9228, 0.9442], ["H", "1a", 0.9609, 0.6834, 0.2636], ["Cu", "1a", 0.1225, 0.3108, 0.9044], ["C", "1a", 0.1087, 0.8248, 0.2484], ["C", "1a", 0.3051, 0.9238, 0.5701], ["C", "1a", 0.3803, 0.4886, 0.7062], ["C", "1a", 0.5206, 0.6756, 0.6198], ["C", "1a", 0.5724, 0.2332, 0.7687], ["C", "1a", 0.6369, 0.5392, 0.5222], ["C", "1a", 0.6476, 0.3797, 0.0277], ["C", "1a", 0.747, 0.2073, 0.2809], ["C", "1a", 0.798, 0.0989, 0.0824], ["C", "1a", 0.9526, 0.1041, 0.1959], ["O", "1a", 0.4093, 0.4696, 0.0571], ["O", "1a", 0.4599, 0.1056, 0.8536], ["O", "1a", 0.7802, 0.5117, 0.951], ["O", "1a", 0.8144, 0.1571, 0.7397]], "relaxed_in": "r²SCAN+rVV10", "starting_structure": "a measured one from the Crystallography Open Database"}, "values": {"sites": {"N1": {"Vzz_1e21_V_per_m2": -5.49, "asymmetry": 0.55, "isotope": "14N", "quadrupole_coupling_size_MHz": 2.71, "highest_NQR_line_MHz": 2.41}, "N2": {"Vzz_1e21_V_per_m2": -5.85, "asymmetry": 0.5, "isotope": "14N", "quadrupole_coupling_size_MHz": 2.89, "highest_NQR_line_MHz": 2.53}, "H1": {"Vzz_1e21_V_per_m2": 2.55, "asymmetry": 0.01, "isotope": "2H", "quadrupole_coupling_size_MHz": 0.176, "highest_NQR_line_MHz": 0.133}, "H2": {"Vzz_1e21_V_per_m2": 3.23, "asymmetry": 0.09, "isotope": "2H", "quadrupole_coupling_size_MHz": 0.223, "highest_NQR_line_MHz": 0.173}, "H3": {"Vzz_1e21_V_per_m2": 2.76, "asymmetry": 0.03, "isotope": "2H", "quadrupole_coupling_size_MHz": 0.191, "highest_NQR_line_MHz": 0.144}, "H4": {"Vzz_1e21_V_per_m2": 3.21, "asymmetry": 0.1, "isotope": "2H", "quadrupole_coupling_size_MHz": 0.222, "highest_NQR_line_MHz": 0.172}, "H5": {"Vzz_1e21_V_per_m2": 2.81, "asymmetry": 0.02, "isotope": "2H", "quadrupole_coupling_size_MHz": 0.194, "highest_NQR_line_MHz": 0.147}, "H6": {"Vzz_1e21_V_per_m2": 2.81, "asymmetry": 0.03, "isotope": "2H", "quadrupole_coupling_size_MHz": 0.194, "highest_NQR_line_MHz": 0.147}, "H7": {"Vzz_1e21_V_per_m2": 2.58, "asymmetry": 0.03, "isotope": "2H", "quadrupole_coupling_size_MHz": 0.178, "highest_NQR_line_MHz": 0.135}, "H8": {"Vzz_1e21_V_per_m2": 2.77, "asymmetry": 0.05, "isotope": "2H", "quadrupole_coupling_size_MHz": 0.191, "highest_NQR_line_MHz": 0.146}, "H9": {"Vzz_1e21_V_per_m2": 3.15, "asymmetry": 0.11, "isotope": "2H", "quadrupole_coupling_size_MHz": 0.217, "highest_NQR_line_MHz": 0.169}, "H10": {"Vzz_1e21_V_per_m2": 2.82, "asymmetry": 0.03, "isotope": "2H", "quadrupole_coupling_size_MHz": 0.195, "highest_NQR_line_MHz": 0.147}, "H11": {"Vzz_1e21_V_per_m2": 2.78, "asymmetry": 0.03, "isotope": "2H", "quadrupole_coupling_size_MHz": 0.192, "highest_NQR_line_MHz": 0.145}, "H12": {"Vzz_1e21_V_per_m2": 2.78, "asymmetry": 0.03, "isotope": "2H", "quadrupole_coupling_size_MHz": 0.192, "highest_NQR_line_MHz": 0.146}, "H13": {"Vzz_1e21_V_per_m2": 2.84, "asymmetry": 0.03, "isotope": "2H", "quadrupole_coupling_size_MHz": 0.196, "highest_NQR_line_MHz": 0.149}, "H14": {"Vzz_1e21_V_per_m2": 2.7, "asymmetry": 0.02, "isotope": "2H", "quadrupole_coupling_size_MHz": 0.186, "highest_NQR_line_MHz": 0.141}, "H15": {"Vzz_1e21_V_per_m2": 2.62, "asymmetry": 0.04, "isotope": "2H", "quadrupole_coupling_size_MHz": 0.181, "highest_NQR_line_MHz": 0.138}, "H16": {"Vzz_1e21_V_per_m2": 2.8, "asymmetry": 0.03, "isotope": "2H", "quadrupole_coupling_size_MHz": 0.194, "highest_NQR_line_MHz": 0.146}, "H17": {"Vzz_1e21_V_per_m2": 2.81, "asymmetry": 0.01, "isotope": "2H", "quadrupole_coupling_size_MHz": 0.194, "highest_NQR_line_MHz": 0.146}, "H18": {"Vzz_1e21_V_per_m2": 2.8, "asymmetry": 0.02, "isotope": "2H", "quadrupole_coupling_size_MHz": 0.194, "highest_NQR_line_MHz": 0.147}, "H19": {"Vzz_1e21_V_per_m2": 3.21, "asymmetry": 0.1, "isotope": "2H", "quadrupole_coupling_size_MHz": 0.222, "highest_NQR_line_MHz": 0.172}, "H20": {"Vzz_1e21_V_per_m2": 2.78, "asymmetry": 0.03, "isotope": "2H", "quadrupole_coupling_size_MHz": 0.192, "highest_NQR_line_MHz": 0.145}, "Cu": {"Vzz_1e21_V_per_m2": -6.68, "asymmetry": 0.67, "Vzz_axis": "at 88° to its shortest bond (to O)", "isotope": "63Cu", "quadrupole_coupling_size_MHz": 35.5, "highest_NQR_line_MHz": 19.1}, "C1": {"Vzz_1e21_V_per_m2": 0.56, "asymmetry": 0.46}, "C2": {"Vzz_1e21_V_per_m2": 0.57, "asymmetry": 0.75}, "C3": {"Vzz_1e21_V_per_m2": 2.62, "asymmetry": 0.27}, "C4": {"Vzz_1e21_V_per_m2": -0.5, "asymmetry": 0.93}, "C5": {"Vzz_1e21_V_per_m2": 3.85, "asymmetry": 0.43}, "C6": {"Vzz_1e21_V_per_m2": 0.71, "asymmetry": 0.94}, "C7": {"Vzz_1e21_V_per_m2": 3.91, "asymmetry": 0.47}, "C8": {"Vzz_1e21_V_per_m2": 0.59, "asymmetry": 0.56}, "C9": {"Vzz_1e21_V_per_m2": 2.46, "asymmetry": 0.17}, "C10": {"Vzz_1e21_V_per_m2": -1.07, "asymmetry": 0.88}, "O1": {"Vzz_1e21_V_per_m2": -14.0, "asymmetry": 0.27, "isotope": "17O", "quadrupole_coupling_size_MHz": 8.69, "highest_NQR_line_MHz": 2.57}, "O2": {"Vzz_1e21_V_per_m2": 10.0, "asymmetry": 0.82, "isotope": "17O", "quadrupole_coupling_size_MHz": 6.2, "highest_NQR_line_MHz": 1.69}, "O3": {"Vzz_1e21_V_per_m2": 9.98, "asymmetry": 0.81, "isotope": "17O", "quadrupole_coupling_size_MHz": 6.18, "highest_NQR_line_MHz": 1.69}, "O4": {"Vzz_1e21_V_per_m2": -14.3, "asymmetry": 0.23, "isotope": "17O", "quadrupole_coupling_size_MHz": 8.83, "highest_NQR_line_MHz": 2.62}}}, "ground_state": {"method": "r²SCAN+rVV10", "program": "dft", "energy_above_hull_meV_per_atom": 96, "magnetic_order": "ferromagnetic", "kind_of_order_is_decided_in_this_method": false}, "notes_on_the_results": {"notes": ["By Löwdin's projections, Cu's d orbitals hold 9.33 electrons, and dxy + dx²−y² − (dxz + dyz)/2 − dz² is −0.57, with z along the axis of Vzz. These counts move charge from anions to cations, so they compare only between sites with like neighbours, and to about 0.03 electron. A positive imbalance makes Vzz more positive, but uneven p orbitals, which aren't counted, often outweigh it.", "Where the asymmetry is near 1, Vzz's sign and axis say little.", "The remaining notes are on the crystal's structure and ground state.", "Its volume ends 6% smaller than in the measured structure from which it began. The calculation leaves out thermal and zero-point expansion.", "The magnetic order is undecided, since the lowest states are too close to rank with confidence.", "The gap depends on the order: in r²SCAN+rVV10 and on the same k-points, another state, with opposed spins and no net moment, has a gap that is 0.11 eV wider."]}, "run_times": {"this_property": ["r²SCAN+rVV10 single point with electric field gradients (37 atoms, 168 k-points, spin-polarised): 1.8 min on 16 vCPUs (Intel Xeon).", "r²SCAN+rVV10 single point (37 atoms, 168 k-points, spin-polarised): 3.2 min on 16 vCPUs (Intel Xeon).", "Together these used 79 vCPU-minutes."]}}